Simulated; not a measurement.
{"formula": "SrSe", "space_group": "Fm-3m", "property": "infrared spectrum", "method": {"name": "r²SCAN+rVV10, from the harmonic vibrations at Γ and the Born charges, with the response to a field in r²SCAN", "program": "dft", "known_error": "In our tests of r²SCAN on 200 measured infrared and Raman lines of 41 crystals, half of the frequencies were within 1.6% and nine in ten within 7%, soft ones worst, but no intensity was compared with a measurement."}, "notes": ["By symmetry, the optical modes are T1u, seen in infrared spectra alone.", "The lines are at their harmonic, transverse frequencies. Stability away from Γ wasn't calculated. Intensities are areas, averaged over directions and for a mole of the formula as it's written. A relative one has the largest as 100. Only the main shares of the kinetic energy are given.", "The remaining notes are on the crystal's structure and ground state.", "The gap in r²SCAN+rVV10 is typically 20 to 30% too narrow, by our tests."], "values": {"infrared_active_lines": 1, "strongest_line_cm-1": 140, "its_intensity_km_per_mol": 387, "total_intensity_km_per_mol": 387, "highest_polar_longitudinal_frequency_cm-1": 206, "lines": [{"frequency_cm-1": 140, "symmetry": "T1u", "relative_intensity": 100, "raman_active": false, "kinetic_energy": "Se 53%, Sr 47%"}]}, "measured": ["Measured: zone-centre LO phonon 201 cm⁻¹."], "structure": {"cell": {"a": 6.242}, "sites": [["Sr", "4a", 0, 0, 0], ["Se", "4b", 0.5, 0.5, 0.5]], "relaxed_in": "r²SCAN+rVV10", "starting_structure": "a measured one from the Crystallography Open Database"}, "ground_state": {"method": "r²SCAN+rVV10", "program": "dft", "energy_above_hull_meV_per_atom": 0, "magnetic_order": "none"}, "notes_on_the_results": {"notes": ["The Born charges, as means over directions and each element's atoms, are 2.35 for Sr and −2.35 for Se. A flat surface's strongest phonon polariton, at which the permittivity is −1, lies at 196 cm⁻¹."]}, "run_times": {"this_property": ["r²SCAN+rVV10 finite-difference Γ-point phonons with their ground state (2 atoms, 5×5×5 k-mesh): 11 s on 4 vCPUs (Intel Xeon).", "r²SCAN DFPT permittivity and Born charges with their ground state (2 atoms, 5×5×5 k-mesh, 6×6×6 k-mesh for the field's response in a reduced basis): 19 s on 4 vCPUs (Intel Xeon).", "Together these used 2.0 vCPU-minutes."]}}